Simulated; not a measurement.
{"formula": "TlCrTeO6", "space_group": "P-31c", "property": "relaxed structure and formation energy", "method": {"name": "r²SCAN", "program": "our DFT code", "known_error": "On oxides and halides in our tests, it missed measured formation enthalpies by 0.07 eV per atom and volumes by 1% on average. Its competing phases and elements may have used any of our builds. Put on one zero, their energies agreed within 0.13 meV per atom in nine of ten, but about one magnetic run in fifty ended in another state."}, "notes": ["A learned potential took the relaxation's first steps, and DFT finished it. No distortion of lower symmetry was looked for, except any that an order of spins or orbitals brings, so the crystal may be unstable against one.", "The values with spin–orbit coupling rest on a further run, with no atom moved and the spins started along c. All the others leave it out. In our tests on six compounds, our DFT code and VASP differed by 0.01 eV per atom on average in the coupling's effect on the formation energy.", "The hull is built from a list of measured and predicted phases of these elements, in the same method. Most of those were relaxed by a learned potential and then loosely by DFT, which in a few left the potential's cell as it was.", "In our tests the cohesive energies of 22 transition metals missed by 0.4 eV per atom on average, and a compound carries its elements' errors in proportion.", "Without spin–orbit coupling, which lowers free atoms of Tl, Pb, Bi and Po, the cohesive energy is too high.", "Our list of phases has no other structure of this formula, so none was compared.", "Its gap is called direct or indirect in the zone of the magnetic cell, which is twice as large as the crystal's primitive cell and folds its bands.", "r²SCAN can choose the wrong magnetic order, or give one to a crystal that really has none."], "caution": "Some of these results are doubtful; see the notes after them.", "structure": {"cell": {"a": 5.147, "c": 9.454}, "sites": [["Tl", "2b", 0, 0, 0], ["Cr", "2c", "1/3", "2/3", 0.25], ["Te", "2d", "2/3", "1/3", 0.25], ["O", "12i", 0.0058, 0.3679, 0.6382]], "relaxed_in": "r²SCAN", "before_relaxation": {"source": "a calculated one from the Open Quantum Materials Database", "space_group": "P-31c", "cell": {"a": 5.177, "c": 9.47}, "sites": [["Tl", "2b", 0, 0, 0], ["Cr", "2c", "1/3", "2/3", 0.25], ["Te", "2d", "2/3", "1/3", 0.25], ["O", "12i", 0.0067, 0.3686, 0.6363]]}}, "values": {"formation_energy_eV_per_atom": -1.419, "energy_above_hull_meV_per_atom": 0, "cohesive_energy_eV_per_atom": 4.18, "band_gap_eV": 0.3, "gap_is_direct": false, "least_direct_gap_eV": 0.36, "density_g_per_cm3": 7.35, "volume_Å3_per_atom": 12.05, "magnetic_order": "antiferromagnetic", "kind_of_order_is_decided_in_this_method": true, "net_moment_μB_per_formula_unit": 0.0, "formation_energy_with_spin_orbit_eV_per_atom": -1.398, "band_gap_with_spin_orbit_eV": 0.31, "dimensions_of_bonding": 3, "is_polar": false, "nearest_neighbours_Å": {"Te–O": 1.93, "Cr–O": 1.97, "Tl–O": 2.29}, "neighbours": {"Tl": "6 O at 2.29 Å [TlO₆ octahedron]", "Cr": "6 O at 1.97 Å [CrO₆ octahedron, angles 80 to 94°]", "Te": "6 O at 1.93 Å [TeO₆ octahedron, angles 82 to 93°]", "O": "1 Te at 1.93 Å, 1 Cr at 1.97 Å (Te–O–Cr 99°) and 1 Tl at 2.29 Å"}, "shortest_distances_of_other_pairs_Å": {"Tl–Cr": 3.8}, "lowest_mixture_of_other_formulas": [{"formula": "Cr2TeO6", "space_group": "P4_2/mnm", "share_of_atoms": 0.5, "formation_energy_eV_per_atom": -1.886}, {"formula": "Tl2TeO6", "space_group": "P321", "share_of_atoms": 0.5, "formation_energy_eV_per_atom": -0.948, "structure_is_from": "the Materials Project"}], "energy_above_that_mixture_meV_per_atom": -2}, "notes_on_the_results": {"notes": ["Through its 6 O, Tl shares corners with 6 Cr and 6 Te. Through its 6 O, Cr shares edges with 3 Te, and corners with 6 Tl. Through its 6 O, Te shares edges with 3 Cr, and corners with 6 Tl.", "The formation energy is relative to hcp Tl, antiferromagnetic bcc Cr, trigonal Te and O₂ molecules.", "The relaxed crystal is itself among the listed phases, one from OQMD.", "Spin–orbit coupling changes the gap by at most a third, and on average narrows the direct gaps by under a third of the least one, so the bands are taken not to be inverted by it. Its band edges weren't searched for again with spin–orbit coupling, so its gap with that may be too wide.", "Without a U, the gap in r²SCAN of a compound with moments on an open d shell can be several times too narrow."]}, "run_times": {"relaxation_and_ground_state": ["The learned potential PET-OMat, first guess at the structure, which DFT may not use (18 atoms): 8 s on 4 vCPUs (AMD EPYC).", "Our DFT code, r²SCAN single point, 7 runs (18 atoms): from 7 s (75 k-points, spin-polarised, light settings) to 39 s (96 k-points, spin-polarised, light settings) on 4 vCPUs, summing to 2.1 min.", "Our DFT code, r²SCAN single point, 7 runs (spin-polarised): from 11 s (36 atoms, 50 k-points, light settings) to 35 s (36 atoms, 54 k-points, light settings) on 16 vCPUs, summing to 2.4 min.", "Our DFT code, r²SCAN relaxation (18 atoms, 108 k-points, spin-polarised, 6 steps): 16 s on 16 vCPUs (Intel Xeon).", "Our DFT code, r²SCAN single point with band energies, 3 runs (36 atoms, spin-polarised): from 22 s (36 k-points, bands at 14 k-points) to 2.0 min (128 k-points, bands at 120 k-points) on 16 vCPUs (Intel Xeon), summing to 3.5 min.", "Our DFT code, r²SCAN+SOC single point with band energies (36 atoms, 36 k-points, bands at 14 k-points): 95 s on 16 vCPUs (Intel Xeon).", "Together these used 2.2 vCPU-hours."]}}